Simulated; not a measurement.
{"formula": "MgTiCo4", "space_group": "F-43m", "property": "electric field gradients and quadrupole couplings", "method": {"name": "r²SCAN", "program": "dft", "known_error": "In our tests on 74 crystals, none a known magnet or with a U, 83 quadrupole couplings lay typically 10% from the measured ones, but small ones can be far off, and in four salts with nearly degenerate d orbitals Fe's Mössbauer splittings were mostly 1.6 to 3 times too large."}, "notes": ["The gradients are for atoms at rest. Vzz is the tensor's principal value of largest size. A coupling is the size of eQVzz/h, for the isotope's tabulated quadrupole moment Q (Stone, IAEA, INDC(NDS)-0833, 2021).", "The gradients are those of the magnetic state, whose order, uneven filling of the orbitals or slight distortion can give a site a gradient or an asymmetry that the structure's symmetry forbids. Where it makes a site's atoms differ, the largest is given. An NQR line leaves out the hyperfine field of that order, which would split it.", "The remaining notes are on the crystal's structure and ground state.", "r²SCAN puts the magnetic metals Cr, Fe and Co too low in energy beside many of their compounds, so one that has been made can seem unstable, most of all where that element is among its competing phases.", "r²SCAN can give a metal moments that are too large, or that the real one lacks, and can choose the wrong order."], "values": {"sites": {"Mg": {"Vzz_1e21_V_per_m2": 0.0}, "Ti": {"Vzz_1e21_V_per_m2": 0.0}, "Co": {"Vzz_1e21_V_per_m2": -4.55, "asymmetry": 0.0, "Vzz_axis": "along ⟨111⟩", "isotope": "59Co", "quadrupole_coupling_size_MHz": 46.3, "highest_NQR_line_MHz": 9.91}}}, "structure": {"cell": {"a": 6.738}, "sites": [["Mg", "4a", 0, 0, 0], ["Ti", "4c", 0.25, 0.25, 0.25], ["Co", "16e", 0.6246, 0.6246, 0.6246]], "relaxed_in": "r²SCAN", "starting_structure": "a calculated one from the Alexandria database"}, "ground_state": {"method": "r²SCAN", "program": "dft", "energy_above_hull_meV_per_atom": 26, "magnetic_order": "ferrimagnetic"}, "notes_on_the_results": {"notes": ["Among the atoms of Co, Vzz lies along 4 different directions.", "By Löwdin's projections, Co's d orbitals hold 7.83 electrons, and dxy + dx²−y² − (dxz + dyz)/2 − dz² is +0.06, with z along the axis of Vzz. These counts move charge from anions to cations, so they compare only between sites with like neighbours, and to about 0.03 electron. A positive imbalance makes Vzz more positive, but uneven p orbitals, which aren't counted, often outweigh it."]}, "run_times": {"this_property": ["r²SCAN single point with electric field gradients, 2 runs (6 atoms, spin-polarised): 69 s (14×14×14 k-mesh) and 1.8 min (17×17×17 k-mesh) on 4 vCPUs (AMD EPYC).", "r²SCAN single point (6 atoms, 11×11×11 k-mesh, spin-polarised): 38 s on 4 vCPUs (AMD EPYC).", "Together these used 14 vCPU-minutes."]}}